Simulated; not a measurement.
{"property": "XPS core-level shifts at a defect", "host": "zinc-blende GaAs", "formula": "GaAs", "space_group": "F-43m", "defect": "B on a site of Ga next to Cu on a site of Ga", "symbol": "B_Ga–Cu_Ga(0)", "charge": 0, "series": ["Core-level shifts of B in zinc-blende GaAs", "Core-level shifts of the host's atoms around a guest on a site of Ga next to Cu on a site of Ga in zinc-blende GaAs"], "method": "Every value is calculated by DFT, and not measured, in the plane-wave PAW program VASP 6.6.1. The cell has 216 sites, on a lattice from r²SCAN in our DFT code, with one mean-value k-point, a cutoff of 410 eV, a finer grid for the density than usual and the PAW files As_GW, B_GW, Cu and Ga_GW. The start is the lowest state of this charge in an earlier search of many sites, shapes and spins, in r²SCAN and HSE06. Its relaxation is in the meta-GGA r²SCAN, as a closed shell. That state's bonds, charges and core levels are used to choose at most three atoms, within 5.5 Å of the defect. On that structure, r²SCAN, the screened hybrid HSE06 and the GGA PBEsol give each one's binding energy as the difference of two total energies (ΔSCF), without and with a whole core hole. Its electron leaves the cell, the valence electrons relax, and the atoms and the other core electrons are held. The hole has no spin, and there is no spin–orbit coupling. Such an energy holds a constant of the PAW file, so only its shift is given, from a reference in the same supercell. Our own code aligns each cell with the perfect one by its far atoms' core levels, and takes out the potential of a charged defect's images, as Kumagai and Oba's point charges (Phys. Rev. B 89, 195205) in the crystal's calculated static permittivity. Bader charges are from critic2, with the smooth valence density summed in the whole density's basins, so they can differ from all-electron ones. The warm-ups start from neutral atoms' density, which in a charged cell draws a harmless warning from VASP's mixer (BRMIX).", "definitions": "A positive shift is to a higher binding energy. It's that between two peaks of one sample, with one Fermi level, in the limit of few defects. A defect that moves the Fermi level also moves all the peaks together, which isn't counted. A charged defect's own potential is counted, with no screening by free carriers or by a nearby defect of the other sign. The initial-state part is from the Kohn–Sham core level in the ground state, and the screening part is the rest, which is negative where the electrons screen the hole better than at the reference. The final state is the one that an SCF with a closed shell reached, and there are no satellites, widths or intensities. Few atoms lie beside a dilute defect, so a shift doesn't show that its peak could be seen. A small v is a vacancy.", "lab_check": "This method missed its lab check, whose mark was a mean miss of 25%. On 36 shifts of a host's atom with one or two known bonds changed, r²SCAN's mean miss was 0.63 eV, or 56% of the measured shifts' mean size (59% in HSE06 and 52% in PBEsol). Of the 34 that were measured at 0.3 eV or more, it gave 33 the right sign and 1 almost no shift, but it gave the smaller shift of Si–H in silicon the wrong sign. All are lines of O, C, Si, Ge or As, so no metal's line was checked, and none was measured at a lone defect in a bulk crystal. They are of the same bond at a surface, at an interface or in a film, where its strain, screening and charge differ. Our shift was too large in 13 of the 14 where our defect was charged (mostly O–H), and too small in 15 of the 22 where it was neutral. On 6 shifts between two forms of a guest, mostly in heavily doped or implanted samples, r²SCAN's mean miss was 2.55 eV (89%), with every sign right. Most of that miss is from two shifts in SiO₂ between forms of opposite charge, which it made about 2.5 times too large.", "known_error": "In our tests in r²SCAN, a cell about twice as large moved 35 shifts at 16 charged defects by a mean 0.02 eV (1.5% of their mean size) and at most 0.08, and 12 shifts at 6 neutral ones by a mean 0.04 eV (6%) and at most 0.15, at a deep defect in silicon. A cutoff of 600 eV with harder PAW files for the light elements moved 20 shifts by a mean 0.01 eV (0.7%). Like atoms' core levels in the perfect cells differ by up to 0.04 eV, and mostly by under 0.01, so a shift of under 0.1 eV means little. Searching 61 defects again, with three times the random moves, found a lower state at 7 of their 183 stable charges (4%).", "notes": ["In the search for starts, another spin was too close to this closed shell to tell which is lower.", "In r²SCAN a triplet of B_Ga–Cu_Ga(0) lies 0.09 eV above the closed shell, at its structure, so the closed shell may not be the ground state.", "With one k-point, atoms that should be alike beside a deep defect in silicon can differ in their places and shifts, and the most shifted of them is the one given. This host's narrow gap probably gives it the same error.", "In our test on one pair of gas molecules, the frozen core of this PAW file for B made the B 1s shift 7% larger than all-electron ΔSCF's in PySCF.", "This PAW file for As freezes the shallow 3d shell that holds the hole, which can put its shifts off, above all beside O or F. "], "lines": [{"line": "B 1s", "atom": "B1", "which": "the defect's own B", "neighbours_in_r²SCAN": "4 As at 2.13 to 2.18 Å", "Bader_charge_in_r²SCAN_e": 0.23, "against": "the line of B_Ga(0) in the same crystal", "note": "With the hole the lowest empty level lies only 0.15 eV in r²SCAN and 0.12 eV in PBEsol above the highest filled one, at this k-point, and the far atoms feel only part of the charge that they do of a hole in the perfect crystal (75% in HSE06 and 68% in PBEsol). So some charge may have fallen towards that hole, or another final state may lie close by, and this shift is less sure.", "shift_eV": {"r²SCAN": -0.22, "HSE06": -0.21, "PBEsol": -0.21}, "agreement_between_methods": "The three methods agree on the sign. They span 0.01 eV, or 5% of their mean size.", "parts_in_r²SCAN_eV": {"initial_state": -0.21, "screening": -0.01}, "alignment_and_images_included_in_r²SCAN_eV": -0.04, "reference_sites_in_r²SCAN": [{"neighbours": "4 As at 2.17 Å", "Bader_charge_e": 0.25}]}, {"line": "Cu 2p", "atom": "Cu2", "which": "the defect's own Cu", "neighbours_in_r²SCAN": "4 As at 2.37 to 2.40 Å", "Bader_charge_in_r²SCAN_e": 0.24, "against": "the line of Cu_Ga(-2) in the same crystal", "no_value": {"r²SCAN": "With the core hole, holes spilt into the valence band."}}, {"line": "As 3d", "atom": "As3", "which": "the As whose bonds the defect changes most, or one of several such, which is on or near a site of its own, 2.1 Å from the nearest part of the defect", "neighbours_in_r²SCAN": "1 B at 2.13 Å, 1 Cu at 2.40 Å and 2 Ga at 2.48 to 2.52 Å", "Bader_charge_in_r²SCAN_e": -0.44, "against": "the line of As in the perfect crystal", "note": "With the hole the lowest empty level lies only 0.10 eV in r²SCAN, 0.18 eV in HSE06 and 0.08 eV in PBEsol above the highest filled one, at this k-point, and the far atoms feel only part of the charge that they do of a hole in the perfect crystal (65% in r²SCAN, 52% in HSE06 and 57% in PBEsol). So some charge may have fallen towards that hole, or another final state may lie close by, and this shift is less sure.", "shift_eV": {"r²SCAN": -0.22, "HSE06": -0.22, "PBEsol": -0.22}, "agreement_between_methods": "The three methods agree on the sign. They span 0.00 eV, or 0% of their mean size.", "parts_in_r²SCAN_eV": {"initial_state": 0.03, "screening": -0.25}, "alignment_and_images_included_in_r²SCAN_eV": -0.07, "reference_sites_in_r²SCAN": [{"neighbours": "4 Ga at 2.45 Å", "Bader_charge_e": -0.67}]}], "structure_in_r²SCAN": {"shape": "One B lies on a 4-fold site of Ga, with 4 As at 2.13 to 2.18 Å. One Cu lies on a 4-fold site of Ga, with 4 As at 2.37 to 2.40 Å. Those two atoms are 3.94 Å apart.", "largest_force_eV_per_Å": 0.02, "triplet_above_the_closed_shell_at_this_structure_and_k_point_eV": 0.09, "nearest_and_most_shifted_atoms": {"columns": "atom, x, y and z (Å from the defect's middle), Bader charge (e), and initial-state shift (eV; As 3d, B 1s, Cu 2p and Ga 2p) from its own site in the perfect crystal, or for one of the defect's own atoms from its reference. The initial-state shifts of Ga are rough here, with the d shell frozen, which has moved them by up to 0.6 eV, or more than their size", "rows": ["B1 1.395 0.012 -1.390 +0.23 -0.21", "Cu2 -1.395 -0.011 1.391 +0.24 +1.46", "As3 0.140 -1.115 -0.088 -0.44 +0.03", "As4 2.648 -1.229 -2.645 -0.53 +0.18", "As5 0.128 1.285 -2.625 -0.53 +0.13", "As6 2.644 1.280 -0.130 -0.53 +0.18", "As7 -2.830 1.350 0.088 -0.60 -0.40", "As8 -2.795 -1.275 2.844 -0.58 -0.23", "As9 -0.051 1.317 2.852 -0.53 -0.01", "Ga10 -1.394 -2.668 -1.337 +0.65 +0.05", "Ga11 1.370 -2.694 1.378 +0.65 -0.06", "Ga12 1.322 2.733 1.397 +0.65 +0.02", "Ga13 -1.444 2.746 -1.341 +0.65 -0.10", "Ga14 1.361 -2.741 -4.142 +0.66 +0.02", "Ga15 4.147 -2.747 -1.362 +0.66 +0.02", "Ga16 4.156 0.041 -4.150 +0.66 -0.01", "Ga17 -1.489 -2.755 4.273 +0.65 -0.16", "Ga18 -4.302 0.080 -1.377 +0.65 -0.19", "Ga19 -4.279 2.803 1.416 +0.66 -0.15", "Ga20 1.388 0.020 4.310 +0.65 -0.17"]}, "references": {"B_Ga(0)": "One B lies on a 4-fold site of Ga, with 4 As at 2.17 Å.", "Cu_Ga(-2)": "One Cu lies on a 4-fold site of Ga, with 4 As at 2.35 to 2.36 Å."}, "primitive_cell_Å": ["2.8340 -2.8341 0.0000", "-2.8340 0.0000 -2.8340", "2.8340 2.8341 0.0000"], "supercell_matrix": [[3, 6, 3], [3, 0, 3], [3, 0, -3]], "nearest_image_Å": 17}, "run_times": ["r²SCAN relaxation in VASP, with core levels and a triplet's single point, 3 runs (216 atoms): 1,408 to 2,757 s each on 16 vCPUs (AMD EPYC).", "r²SCAN relaxation of the perfect cell in VASP, with core levels (216 atoms): 655 s on 16 vCPUs (AMD EPYC).", "r²SCAN single point in VASP, and its Bader charges in critic2, 4 runs (216 atoms): 948 to 1,670 s each on 16 vCPUs (AMD EPYC, Intel Xeon).", "r²SCAN single points without a core hole and with each, in VASP, from a semilocal warm-up, 4 runs (216 atoms): 1,392 to 3,563 s each on 16 vCPUs (AMD EPYC).", "HSE06 single point without a core hole, in VASP, from a semilocal warm-up, 3 runs (216 atoms): 1,531 to 4,114 s each on 16 vCPUs (AMD EPYC).", "HSE06 single point with a core hole, in VASP, from a semilocal warm-up, 4 runs (216 atoms): 1,876 to 3,071 s each on 16 vCPUs (AMD EPYC, Intel Xeon).", "PBEsol single points without a core hole and with each, in VASP, from a semilocal warm-up, 3 runs (216 atoms): 333 to 2,094 s each on 16 vCPUs (AMD EPYC, Intel Xeon).", "PBEsol single point without a core hole, in VASP, from a semilocal warm-up (216 atoms): 140 s on 16 vCPUs (Intel Xeon)."]}